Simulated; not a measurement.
{"formula": "LaMg3P3", "space_group": "P6_3/mmc", "property": "electronic permittivity and Born charges", "method": {"name": "HSE06 perturbation theory, with the ions held, on the structure from r²SCAN", "program": "dft", "known_error": "In our tests of HSE06 on 19 crystals without moments, the electronic permittivity was typically 2% from the measured one, and at worst 35% too low."}, "notes": ["The indices and the reflectance, at normal incidence, hold well below the gap and above the vibrations, and the polarisability is by Clausius and Mossotti's relation. A single permittivity is a mean over directions, and the single index and the reflectance follow from the mean electronic permittivity. The principal indices are listed lowest first, and the birefringence is their spread.", "Tensors have x along a and y in the plane of a and b, and a Born tensor is that of the atom at its site's listed position, with a row for each direction of the field. An element's sites are numbered in the structure's order.", "The structure's stability wasn't tested in HSE06.", "The remaining notes are on the crystal's structure and ground state.", "The gap in r²SCAN is typically 20 to 30% too narrow, by our tests."], "caution": "Some of these results are doubtful; see the notes after them.", "structure": {"cell": {"a": 4.254, "c": 21.065}, "sites": [["La", "2a", 0, 0, 0], ["Mg", "2c", "1/3", "2/3", 0.25], ["Mg", "4f", "1/3", "2/3", 0.6322], ["P", "2d", "1/3", "2/3", 0.75], ["P", "4f", "1/3", "2/3", 0.0834]], "relaxed_in": "r²SCAN", "starting_structure": "a calculated one, made by putting other elements into a structure from the Materials Project or the Crystallography Open Database and relaxing it with the learned potential PET-OMat"}, "values": {"electronic_permittivity": 8.0, "refractive_index": 2.83, "principal_refractive_indices": [2.784, 2.849, 2.849], "birefringence": 0.065, "reflectance_below_the_gap": 0.228, "electronic_polarisability_Å3_per_formula_unit": 27.6, "electronic_permittivity_tensor": [[8.12, 0, 0], [0, 8.12, 0], [0, 0, 7.75]], "born_charges_e": [{"site": "La", "mean": 3.76, "tensor": [[4.3, 0, 0], [0, 4.3, 0], [0, 0, 2.68]]}, {"site": "Mg1", "mean": 1.89, "tensor": [[1.86, 0, 0], [0, 1.86, 0], [0, 0, 1.94]]}, {"site": "Mg2", "mean": 2.0, "tensor": [[1.75, 0, 0], [0, 1.75, 0], [0, 0, 2.5]]}, {"site": "P1", "mean": -2.65, "tensor": [[-2.22, 0, 0], [0, -2.22, 0], [0, 0, -3.52]]}, {"site": "P2", "mean": -3.5, "tensor": [[-3.72, 0, 0], [0, -3.72, 0], [0, 0, -3.05]]}]}, "ground_state": {"method": "r²SCAN", "program": "dft", "energy_above_hull_meV_per_atom": 19, "magnetic_order": "none"}, "notes_on_the_results": {"notes": ["Those differ slightly, which adds to the error of any difference between the runs, and can by itself fail a check.", "The field's first k-mesh was too coarse, so HSE06's response is from a finer one.", "Where the gap without exact exchange is narrow or closed, as it is here, HSE06's electronic permittivity can be far off."]}, "run_times": {"this_property": ["HSE06 single point (14 atoms, 16 k-points): 11 s on 16 vCPUs (AMD EPYC).", "HSE06 DFPT permittivity and Born charges with their ground state (14 atoms, 16 k-points): 5.0 min on 16 vCPUs (AMD EPYC).", "r²SCAN DFPT permittivity and Born charges with their ground state (14 atoms, 16 k-points): 42 s on 4 vCPUs (AMD EPYC).", "r²SCAN DFPT permittivity and Born charges with their ground state (14 atoms, 98 k-points, 200-point k-mesh for the density and further k-points of its own for the field's response): 61 s on 16 vCPUs (AMD EPYC).", "HSE06 DFPT permittivity and Born charges with their ground state (14 atoms, 98 k-points, further k-points of its own for the field's response): 3.9 min on 32 vCPUs (AMD EPYC).", "Together these used 3.7 vCPU-hours."]}}